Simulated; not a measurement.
{"formula": "BeCdGe2As4", "space_group": "I-4", "property": "band gap", "method": {"name": "HSE06, without phonons or spin–orbit coupling, but for the values that name the coupling", "program": "dft", "known_error": "In our tests on 150 semiconductors to which it gave 1 to 4 eV, HSE06 missed the measured gap by 0.3 eV on average, and was up to about 1 eV too narrow in ionic ones."}, "notes": ["The change that spin–orbit coupling makes to the gap is from HSE06 made self-consistent with it.", "In our tests on 16 gaps under 4 eV, HSE06 with the coupling was 0.2 eV narrower than measured on average, and it can be 1 eV narrower in an ionic crystal.", "Coordinates of k are in the reciprocal axes of the conventional cell."], "values": {"band_gap_eV": 1.02, "gap_type": "indirect", "valence_top_at": "Γ", "conduction_bottom_at": "zone-boundary point k = (0.5, 0.5, 0)", "least_direct_gap_eV": 1.11, "least_direct_gap_at": "Γ", "band_gap_with_spin_orbit_eV": 0.9, "least_direct_gap_with_spin_orbit_eV": 0.99}, "structure": {"cell": {"a": 5.66, "c": 11.203}, "sites": [["Be", "2a", 0, 0, 0], ["Cd", "2c", 0, 0.5, 0.25], ["Ge", "2b", 0, 0, 0.5], ["Ge", "2d", 0, 0.5, 0.75], ["As", "8g", 0.2254, 0.2497, 0.8849]], "relaxed_in": "r²SCAN", "starting_structure": "a calculated one from the Open Quantum Materials Database"}, "ground_state": {"method": "r²SCAN", "program": "dft", "energy_above_hull_meV_per_atom": 39, "band_gap_eV": 0.64, "magnetic_order": "none"}, "run_times": {"this_property": ["HSE06 single point with band energies (8 atoms, 75 k-points, bands at 4 k-points): 25 s on 16 vCPUs (AMD EPYC).", "r²SCAN+SOC single point with band energies (8 atoms, 75 k-points, with a search for the band edges over many further k-points): 15 s on 16 vCPUs (AMD EPYC).", "HSE06+SOC single point with band energies (8 atoms, 75 k-points, bands at 1 k-point): 2.8 min on 16 vCPUs (AMD EPYC).", "Together these used 56 vCPU-minutes."]}}